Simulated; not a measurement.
{"material": "amorphous SiO₂/largely crystalline HfO₂ with an oxide layer of 50% Dy and 50% Pa", "family": "dipole layers between amorphous silica and largely crystalline hafnia", "design": {"dopant": "Dy", "codopant": "Pa", "share": 50}, "added_cations_1e14_per_cm2": {"Dy": 3.63, "Pa": 3.63}, "method": "Learned potentials made this structure. NEP89 quenched the two films, and PET-MAD relaxed them, and then, with every mass set to 25 u, melted the middle of the stack at 5000 K, held it at 3200 K for 4.5 ps, cooled it to 1400 K in 9 ps and then to 100 K, and relaxed it. r²SCAN in our DFT code at 500 eV (PAW, Γ point, dipole correction) then relaxed it for up to 12 steps, towards 0.12 eV/Å. Atoms tagged 0 stayed where the potentials put them, and those tagged 2 moved as one body. The undoped stacks' and crystalline oxides' values were calculated beforehand in our DFT code, with the same PAW files. A threshold shift is the vacuum step of a blank, which is the same stack with a layer of HfO₂, less this stack's. The learned potential is poor for open 4f shells, so it melted Y in place of Dy, and only the DFT relaxation tells the two apart. There Dy is trivalent, with its 4f electrons held in the core, so their levels are left out of the gap.", "check_against_measurements": "This method missed its check: for six elements, differences between mean shifts were 0.32 V off, where 0.25 was allowed and predicting no change gives 0.44. That supports a large change's direction, and not its size. The other quantities are unchecked. Measured with Dy alone, in other stacks: about −0.25 V from a 1 nm cap, of which an unknown share reached the interface (Van Elshocht et al., Journal of Vacuum Science and Technology B 27, 209, 2009). No measured shift was compared for Pa.", "limits": "There is no silicon channel, gate metal or fixed charge, and the layer was put at the interface by hand. The potentials have no explicit long-range electrostatics. PET-MAD's energies favour large dipoles more than r²SCAN's do, so it probably exaggerates differences between layers. The slab's free faces can set its gap. The melt's height is fixed by an assumed volume for each oxide, which the added thickness mostly repeats.", "note": "This is one small glass. Its step scatters from glass to glass by 0.6 to 1.2 V, depending on the layer, so only the mean of many is a prediction. A state's shares are as our DFT code divides it among the atoms, and another division would give other shares.", "caution": "Some of these results are doubtful; see the notes after them.", "zero_of_the_shifts": "The blank only adds HfO₂ to HfO₂, which should shift nothing, yet its vacuum step lies 0.26 ± 0.05 V from that of the stack with no layer, for an unknown cause. So the zero of these shifts is unsure by about that much, and those from the blank were mostly more negative than the measured ones. This layer's mean shift is negative from the blank and positive from the stack with no layer, so the calculation doesn't show which way it moves a threshold.", "threshold_shift_of_all_cells_V": {"mean": -0.192, "standard_error": 0.068, "cells": 128, "mean_from_the_stack_with_no_layer": 0.073}, "r2SCAN": {"vacuum_step_hafnia_less_silica_eV": -1.398, "slab_gap_eV": 2.903, "highest_filled_state_shares": {"O": 0.95, "Si": 0.03, "Hf": 0.0, "Pa": 0.01, "Dy": 0.01}, "lowest_empty_state_shares": {"O": 0.13, "Si": 0.0, "Hf": 0.02, "Pa": 0.85, "Dy": 0.0}, "threshold_shift_V": -0.298, "largest_force_left_eV_per_angstrom": 0.08, "dopants": {"Dy": {"effective_coordination_number": 5.68, "oxygen_bond_angstrom": 2.258, "share_of_its_oxygens_on_Si": 0.22, "share_of_its_oxygens_on_Hf": 0.61}, "Pa": {"effective_coordination_number": 5.59, "oxygen_bond_angstrom": 2.179, "share_of_its_oxygens_on_Si": 0.05, "share_of_its_oxygens_on_Hf": 0.75}}, "Si_O_Si_bridges": 43, "oxygens_on_one_Si": 10, "O_O_bonds": 0}, "structure_from_the_learned_potentials": {"cell_angstrom": [10.5, 10.5, 30.0], "elements": "O O O O O Si Si O O O O O O O Si O O Si O O O Si Si Si Si O O Si O O O Si O Si O O O O O O O Si O O O Si O Si O O Si Si O O Si O Si O O Si Si O O O Si O Si O O Si O Si O O O O Hf Hf O Hf Hf O O O O O O O O Hf O O Hf Hf O Hf O Hf Hf O O O Hf O Hf Hf O Hf O Hf O O O O Hf O Hf Hf O Hf O Hf O Hf O O O O O O O O O O O O O O O Hf Hf Hf O O Pa O Dy O O O O O Dy Pa O Dy O O O O O O O O Pa Pa O Dy", "tags": "000100001100000111100001011101001111100100100110101111101101001110011110211212212211111222212122211111211222112122121222111211122212112221212112111111111111111111111111", "positions_angstrom": [[8.595, 2.858, 5.415], [7.49, 2.323, 7.725], [4.572, 2.184, 8.009], [1.957, 6.803, 14.539], [8.938, 7.068, 8.666], [7.246, 3.088, 6.316], [4.482, 1.883, 6.42], [7.182, 4.684, 6.598], [5.525, 10.455, 12.316], [6.109, 0.701, 9.734], [0.291, 10.341, 8.079], [3.583, 8.041, 5.963], [9.866, 8.601, 6.373], [5.073, 6.066, 6.527], [10.054, 2.414, 6.017], [10.398, 3.625, 11.279], [3.16, 6.784, 12.211], [5.151, 2.053, 9.527], [4.011, 1.405, 10.543], [5.875, 2.416, 5.736], [7.478, 7.368, 6.565], [3.532, 6.531, 6.567], [8.811, 2.454, 8.647], [2.368, 7.765, 13.235], [6.568, 6.095, 7.102], [8.821, 3.907, 9.293], [3.314, 8.918, 13.79], [1.535, 5.202, 14.414], [2.935, 6.519, 8.088], [3.166, 4.95, 10.323], [10.207, 0.818, 5.679], [3.209, 9.513, 6.551], [1.895, 4.702, 12.871], [0.902, 8.907, 10.954], [1.015, 8.362, 12.485], [7.387, 9.62, 14.107], [9.037, 1.161, 9.594], [2.65, 5.409, 5.753], [6.499, 6.269, 8.723], [5.775, 3.346, 10.332], [4.184, 0.282, 6.175], [2.167, 3.931, 6.294], [0.752, 5.437, 9.519], [8.343, 9.506, 8.192], [10.048, 2.59, 7.627], [7.816, 6.581, 9.735], [10.158, 4.543, 18.906], [9.527, 10.202, 9.089], [6.816, 5.031, 12.257], [0.786, 3.398, 5.591], [3.141, 5.185, 11.93], [1.876, 2.672, 15.723], [9.926, 9.281, 10.396], [1.837, 7.905, 10.012], [9.965, 4.687, 10.194], [2.064, 4.099, 7.929], [2.874, 9.155, 9.707], [2.463, 4.268, 15.427], [1.741, 9.798, 5.955], [5.822, 3.734, 11.948], [8.673, 8.107, 7.397], [3.147, 9.31, 8.153], [1.89, 10.176, 10.574], [8.18, 6.798, 13.477], [6.993, 6.673, 12.386], [3.262, 2.797, 5.89], [2.335, 5.307, 8.999], [7.087, 7.417, 10.932], [5.173, 10.407, 15.3], [5.01, 0.108, 10.818], [8.882, 5.806, 10.719], [0.245, 10.005, 6.489], [3.964, 2.733, 24.518], [5.232, 9.561, 18.318], [7.729, 3.127, 20.043], [1.522, 2.732, 24.579], [8.544, 1.245, 20.492], [2.672, 4.482, 24.153], [9.172, 7.981, 22.565], [7.196, 9.896, 18.14], [0.083, 6.231, 23.055], [9.213, 9.737, 24.515], [3.088, 6.456, 19.5], [0.066, 9.554, 20.956], [0.534, 7.99, 18.855], [8.532, 8.282, 18.399], [7.047, 8.439, 16.54], [9.212, 2.736, 24.517], [6.771, 2.734, 24.572], [2.671, 0.982, 24.152], [6.452, 0.984, 22.754], [5.232, 6.094, 20.953], [7.918, 4.483, 24.146], [8.907, 4.62, 20.478], [1.522, 9.73, 24.578], [0.085, 2.733, 23.049], [9.174, 0.99, 22.561], [5.344, 9.134, 13.718], [0.765, 2.734, 19.102], [1.554, 6.132, 17.284], [4.637, 4.322, 18.45], [8.348, 3.09, 14.648], [2.671, 7.98, 24.155], [7.385, 0.96, 16.917], [1.134, 5.953, 19.233], [5.333, 6.234, 23.045], [6.448, 4.484, 22.755], [7.918, 7.983, 24.147], [5.588, 5.805, 15.643], [8.388, 8.116, 15.034], [3.924, 0.984, 22.567], [7.368, 4.54, 17.586], [6.772, 6.234, 24.57], [3.965, 9.736, 24.524], [9.225, 8.083, 20.298], [3.923, 7.988, 22.568], [1.128, 10.12, 19.366], [7.921, 0.984, 24.144], [1.2, 0.983, 22.763], [0.087, 9.731, 23.048], [10.428, 6.293, 20.906], [7.39, 6.673, 17.805], [10.15, 2.794, 20.942], [5.334, 2.733, 23.046], [5.712, 7.306, 13.123], [5.372, 9.624, 20.99], [6.717, 1.042, 19.423], [1.198, 4.484, 22.767], [1.524, 6.231, 24.585], [3.967, 6.234, 24.521], [9.965, 1.02, 19.064], [6.772, 9.734, 24.573], [1.51, 10.015, 17.371], [2.97, 9.408, 19.766], [9.169, 4.49, 22.562], [3.92, 4.488, 22.565], [9.213, 6.233, 24.526], [5.486, 6.936, 18.294], [1.2, 7.978, 22.766], [1.177, 8.063, 16.772], [5.333, 9.735, 23.049], [4.022, 4.531, 20.352], [2.07, 4.171, 19.886], [6.449, 7.985, 22.756], [6.254, 2.793, 18.032], [10.234, 8.513, 15.546], [4.296, 0.868, 20.206], [0.917, 2.24, 14.534], [3.23, 8.185, 16.638], [8.35, 6.278, 16.048], [4.329, 9.186, 10.413], [10.478, 5.005, 14.535], [10.12, 3.295, 13.318], [3.726, 10.389, 16.82], [1.227, 2.754, 17.205], [6.871, 1.304, 14.693], [3.057, 1.561, 15.752], [5.938, 3.01, 15.872], [6.324, 2.624, 12.967], [8.058, 9.746, 20.287], [4.399, 4.342, 12.445], [2.093, 1.349, 19.737], [4.452, 1.564, 18.086], [7.997, 6.33, 19.874], [4.534, 7.965, 20.054], [7.134, 4.688, 15.075], [4.971, 2.854, 20.854], [3.868, 5.957, 17.025]]}, "structure_after_r2SCAN": {"cell_angstrom": [10.5, 10.5, 30.0], "elements": "O O O O O Si Si O O O O O O O Si O O Si O O O Si Si Si Si O O Si O O O Si O Si O O O O O O O Si O O O Si O Si O O Si Si O O Si O Si O O Si Si O O O Si O Si O O Si O Si O O O O Hf Hf O Hf Hf O O O O O O O O Hf O O Hf Hf O Hf O Hf Hf O O O Hf O Hf Hf O Hf O Hf O O O O Hf O Hf Hf O Hf O Hf O Hf O O O O O O O O O O O O O O O Hf Hf Hf O O Pa O Dy O O O O O Dy Pa O Dy O O O O O O O O Pa Pa O Dy", "tags": "000100001100000111100001011101001111100100100110101111101101001110011110211212212211111222212122211111211222112122121222111211122212112221212112111111111111111111111111", "positions_angstrom": [[8.595, 2.858, 5.415], [7.49, 2.323, 7.725], [4.572, 2.184, 8.009], [1.926, 6.857, 14.542], [8.938, 7.068, 8.666], [7.246, 3.088, 6.316], [4.482, 1.883, 6.42], [7.182, 4.684, 6.598], [5.508, 10.495, 12.32], [6.105, 0.726, 9.745], [0.291, 10.341, 8.079], [3.583, 8.041, 5.963], [9.866, 8.601, 6.373], [5.073, 6.066, 6.527], [10.054, 2.414, 6.017], [10.402, 3.653, 11.313], [3.159, 6.809, 12.22], [5.141, 2.07, 9.528], [3.997, 1.425, 10.538], [5.875, 2.416, 5.736], [7.478, 7.368, 6.565], [3.532, 6.531, 6.567], [8.811, 2.454, 8.647], [2.36, 7.8, 13.229], [6.568, 6.095, 7.102], [8.83, 3.896, 9.312], [3.311, 8.955, 13.774], [1.528, 5.248, 14.42], [2.935, 6.519, 8.088], [3.162, 4.974, 10.329], [10.207, 0.818, 5.679], [3.209, 9.513, 6.551], [1.887, 4.745, 12.885], [0.902, 8.932, 10.951], [1.012, 8.398, 12.484], [7.378, 9.664, 14.099], [9.028, 1.157, 9.589], [2.65, 5.409, 5.753], [6.499, 6.269, 8.723], [5.757, 3.372, 10.324], [4.184, 0.282, 6.175], [2.167, 3.931, 6.294], [0.751, 5.438, 9.521], [8.343, 9.506, 8.192], [10.048, 2.59, 7.627], [7.816, 6.584, 9.732], [10.132, 4.583, 18.866], [9.527, 10.202, 9.089], [6.782, 5.066, 12.267], [0.786, 3.398, 5.591], [3.13, 5.212, 11.934], [1.928, 2.743, 15.728], [9.92, 9.295, 10.405], [1.834, 7.924, 10.018], [9.968, 4.689, 10.207], [2.064, 4.099, 7.929], [2.867, 9.175, 9.706], [2.493, 4.342, 15.432], [1.741, 9.798, 5.955], [5.804, 3.761, 11.94], [8.673, 8.107, 7.397], [3.147, 9.31, 8.153], [1.884, 10.202, 10.569], [8.178, 6.83, 13.457], [6.983, 6.703, 12.376], [3.262, 2.797, 5.89], [2.335, 5.307, 8.999], [7.088, 7.434, 10.92], [5.139, 10.435, 15.306], [4.997, 0.133, 10.817], [8.873, 5.805, 10.718], [0.245, 10.005, 6.489], [3.889, 2.785, 24.488], [5.194, 9.608, 18.311], [7.708, 3.178, 19.941], [1.447, 2.784, 24.548], [8.51, 1.289, 20.452], [2.597, 4.534, 24.123], [9.097, 8.034, 22.534], [7.163, 9.947, 18.12], [0.008, 6.283, 23.024], [9.138, 9.789, 24.484], [3.05, 6.502, 19.447], [0.012, 9.608, 20.915], [0.49, 8.042, 18.814], [8.492, 8.31, 18.362], [7.015, 8.488, 16.512], [9.137, 2.788, 24.487], [6.696, 2.786, 24.541], [2.596, 1.034, 24.122], [6.376, 1.036, 22.723], [5.153, 6.159, 20.933], [7.843, 4.535, 24.115], [8.877, 4.664, 20.441], [1.447, 9.782, 24.547], [0.01, 2.786, 23.018], [9.099, 1.042, 22.53], [5.337, 9.174, 13.714], [0.746, 2.781, 19.083], [1.506, 6.173, 17.246], [4.615, 4.368, 18.435], [8.322, 3.117, 14.645], [2.596, 8.033, 24.124], [7.345, 1.015, 16.908], [1.091, 5.993, 19.189], [5.258, 6.286, 23.014], [6.372, 4.536, 22.724], [7.843, 8.035, 24.116], [5.582, 5.863, 15.662], [8.374, 8.149, 15.01], [3.849, 1.036, 22.536], [7.303, 4.587, 17.48], [6.696, 6.286, 24.54], [3.889, 9.788, 24.494], [9.187, 8.116, 20.249], [3.848, 8.04, 22.537], [1.081, 10.166, 19.329], [7.846, 1.036, 24.114], [1.125, 1.035, 22.732], [0.012, 9.783, 23.017], [10.378, 6.34, 20.866], [7.332, 6.716, 17.747], [10.094, 2.842, 20.909], [5.259, 2.786, 23.015], [5.715, 7.352, 13.126], [5.311, 9.671, 20.969], [6.663, 1.086, 19.401], [1.123, 4.536, 22.737], [1.449, 6.283, 24.555], [3.892, 6.286, 24.491], [9.937, 1.073, 19.021], [6.697, 9.786, 24.542], [1.506, 10.066, 17.327], [2.925, 9.456, 19.718], [9.094, 4.542, 22.532], [3.845, 4.54, 22.534], [9.138, 6.285, 24.496], [5.438, 6.992, 18.29], [1.124, 8.03, 22.735], [1.146, 8.102, 16.743], [5.258, 9.787, 23.018], [3.974, 4.591, 20.327], [2.019, 4.227, 19.884], [6.374, 8.037, 22.725], [6.215, 2.823, 18.011], [10.202, 8.582, 15.528], [4.253, 0.923, 20.199], [0.979, 2.284, 14.543], [3.201, 8.229, 16.638], [8.334, 6.332, 16.016], [4.321, 9.209, 10.42], [10.478, 5.015, 14.561], [10.123, 3.295, 13.357], [3.695, 10.426, 16.809], [1.267, 2.83, 17.203], [6.847, 1.338, 14.665], [3.119, 1.645, 15.772], [5.94, 3.051, 15.859], [6.312, 2.649, 12.949], [8.029, 9.796, 20.216], [4.377, 4.35, 12.446], [2.055, 1.386, 19.716], [4.433, 1.604, 18.064], [7.958, 6.354, 19.811], [4.489, 8.024, 19.996], [7.114, 4.725, 15.066], [4.926, 2.914, 20.821], [3.844, 5.997, 17.007]]}, "notes_on_the_results": {"known_limit": "Where our DFT code holds a lanthanide's 4f shell in the core, it uses pslibrary's PAW files with an added f projector. That projector was set by agreement with VASP, so a repeat in VASP isn't wholly independent. "}, "run_times": ["melt and quench of 2 cells with the learned potential PET-MAD, 64 runs (168 atoms): 2,068 to 5,717 s each on 4 vCPUs (AMD EPYC, Intel Xeon).", "r²SCAN relaxation in our DFT code, 128 runs (168 atoms): 324 to 1,745 s each on 16 vCPUs (AMD EPYC, Intel Xeon).", "HSE06 single point in our DFT code, 4 runs (168 atoms): 558 to 1,203 s each on 16 vCPUs (AMD EPYC, Intel Xeon)."]}